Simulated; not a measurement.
{"formula": "BaFe2Nb2O9", "space_group": "Fmm2", "property": "effective masses", "method": {"name": "r²SCAN+U without spin–orbit coupling or phonons, as the bare bands' conductivity masses, averaged over each edge's carriers at 300 K", "program": "The DFT code and BoltzTraP2 26.3.1"}, "notes": ["A carrier's mass is the harmonic mean over directions.", "The distance to the next band is the least at one k-point, among the states within 0.1 eV of the edge.", "The moments are held in their order, which a real crystal may have lost at 300 K. Another order, even of nearly the same energy, can halve or double a heavy mass.", "Values are capped at 50 mₑ. A heavier mass is only rough, and the interpolation's noise can make it far too light.", "These masses can depend strongly on the U, and with the same U two codes differed by a quarter in one of our tests. Real carriers in such a crystal may hop as small polarons, which are left out.", "The remaining notes are on the crystal's structure and ground state.", "In our tests on oxides, the gap in r²SCAN with a U missed measured ones by 0.5 eV on average, and was about as often too wide as too narrow.", "r²SCAN+U can choose the wrong magnetic order, or give one to a crystal that really has none."], "caution": "Some of these results are doubtful; see the notes after them.", "structure": {"cell": {"a": 5.538, "b": 26.069, "c": 5.547}, "sites": [["Ba", "4a", 0, 0, 0], ["Fe", "8c", 0, 0.2254, 0.494], ["Nb", "8c", 0, 0.084, 0.5062], ["O", "4a", 0, 0, 0.497], ["O", "8b", 0.25, 0.25, 0.244], ["O", "8c", 0, 0.1566, 0.4954], ["O", "16e", 0.2488, 0.0764, 0.2439]], "relaxed_in": "r²SCAN+U (U = 2.5 eV on Fe)", "starting_structure": "a calculated one from the Alexandria database"}, "values": {"electron_mass_mₑ": 4.8, "electron_masses_by_direction_mₑ": {"along a": 1.7, "along c": 39, "along b": "over 50"}, "electron_density_of_states_mass_mₑ": 6.4, "effective_density_of_conduction_states_at_300_K_per_cm3": 4e+20, "distance_to_the_next_conduction_band_of_its_spin_eV": 0.18, "hole_mass_mₑ": 2.9, "hole_masses_by_direction_mₑ": {"along a": 1.9, "along c": 2.0, "along b": "over 50"}, "hole_density_of_states_mass_mₑ": 5.0, "effective_density_of_valence_states_at_300_K_per_cm3": 2.8e+20, "distance_to_the_next_valence_band_of_its_spin_eV": 0.0}, "ground_state": {"method": "r²SCAN+U", "program": "dft", "energy_above_hull_meV_per_atom": 107, "magnetic_order": "antiferromagnetic"}, "notes_on_the_results": {"notes": ["Electrons: 1.67 mₑ along a, 39.1 along c and 260 along b, with a harmonic mean of 4.77. Their density-of-states mass, with all bands and valleys, is 6.38 mₑ. At the edge's own wavevector, the next band of its spin lies 0.33 eV higher. Among the states within 0.1 eV of the edge, that vertical distance falls to about 0.18 eV.", "Holes: 1.88 mₑ along a, 2.04 along c and 530 along b, with a harmonic mean of 2.93. Their density-of-states mass, with all bands and valleys, is 4.95 mₑ. At the edge's own wavevector, the next band of its spin lies 0.01 eV lower. Among the states within 0.1 eV of the edge, that vertical distance falls to zero.", "The magnetic cell is twice as large as the crystal's primitive cell. That folds the bands, so the next band can be the same one, brought from another wavevector.", "The remaining notes are on the crystal's structure and ground state.", "The crystal's structure is within 0.1 Å of space group I4/mmm."], "on_the_method": {"known_error": "We have no test on magnets or on bands as narrow as its electrons', whose masses depend strongly on the functional and the U, and whose real carriers often hop as small polarons."}}, "run_times": {"this_property": ["r²SCAN+U single point with band energies, 5 runs (28 atoms, 100 k-points, spin-polarised): from 36 s (bands at 35 k-points) to 4.3 min (bands at 320 k-points) on 16 vCPUs (AMD EPYC), summing to 12 min.", "BoltzTraP2, band interpolation and Boltzmann transport (28 atoms, 24 bands, 329 irreducible k-points): 10 s on 4 vCPUs (AMD EPYC).", "Together these used 3.3 vCPU-hours."]}}